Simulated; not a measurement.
{"formula": "SrPtAl2", "space_group": "Cmcm", "property": "surface energy and work function", "of": {"face": "(1 0 0)", "termination": "SrPtAl2, with SrPtAl2 at 2.12 Å beneath it as cut"}, "method": {"name": "r²SCAN on a slab", "program": "dft", "known_error": "In our r²SCAN tests, work functions were 0.2 eV too low on average and up to 0.7 (37 faces of 16 crystals), and five elements' mean surface energies within 21% of measurement; compounds' are untested."}, "notes": ["The surface stress is rough: in our test on one face of a metal, it went from 0.8 to 1.9 N/m with the mesh and the thickness.", "The cut breaks 18.9 Sr–Al (3.47 to 3.65 Å), 9.5 Pt–Al (2.57 Å), 4.7 Al–Al (2.80 Å) and 4.7 Sr–Pt (3.39 Å) bonds per nm², for the two new faces together.", "The slab is bare and stoichiometric. A learned potential (PET-OMat) chose its cut and starting positions, from which r²SCAN relaxed it. A reconstruction may have been missed, and no other thickness was tried.", "The values leave out spin–orbit coupling."], "structure": {"cell": {"a": 4.23, "b": 11.502, "c": 7.345}, "sites": [["Sr", "4c", 0, 0.0483, 0.25], ["Pt", "4c", 0, 0.7791, 0.25], ["Al", "8f", 0, 0.3193, 0.0609]], "relaxed_in": "r²SCAN", "starting_structure": "a calculated one from the Open Quantum Materials Database", "slab": {"atoms": 40, "thickness_A": 10.6, "surface_cell": {"a": 7.35, "b": 11.5, "gamma": 90.0}}}, "values": {"surface_energy_J_per_m2": 1.32, "work_function_eV": 4.02, "tensile_surface_stress_averaged_over_directions_N_per_m": 0.7, "outer_atoms_move_out_from_slab_middle_A": {"Sr": -0.03, "Al": 0.03, "Pt": -0.15}}, "ground_state": {"method": "r²SCAN", "program": "dft", "energy_above_hull_meV_per_atom": 0, "magnetic_order": "none"}, "run_times": {"this_property": ["The learned potential PET-OMat, first guess at the structure, which DFT may not use (8 atoms): 19 s on 4 vCPUs (AMD EPYC).", "The learned potential PET-OMat, screening and relaxations of candidate slabs, 3 runs (at most 112 atoms): from 30 s (1 face) to 2.5 min (13 faces) on 16 vCPUs, summing to 3.9 min.", "r²SCAN relaxation in a fixed cell, 3 runs (cell with vacuum): from 31 s (24 atoms, 45 k-points, 5 steps) to 47 s (40 atoms, 20 k-points, 6 steps) on 16 vCPUs (Intel Xeon), summing to 1.8 min.", "r²SCAN single point, 6 runs: from 12 s (16 atoms, 169 k-points, cell with vacuum) to 58 s (8 atoms, 1,240 k-points) on 16 vCPUs, summing to 3.8 min.", "Together these used 2.5 vCPU-hours.", "These runs were for 3 cuts of its faces together."]}}